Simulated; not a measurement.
{"formula": "NiAl5", "space_group": "P4/mmm", "property": "Bader charges", "method": {"name": "r²SCAN, with Bader's analysis of the density", "program": "our DFT code", "known_error": "In our tests on over 100 crystals, our DFT code's and VASP's mean charges of an element differed by 0.01 e in the median, and by about 0.3 e at most, in perchlorates, where our DFT code's match a calculation with all the electrons."}, "notes": ["Sites are numbered by element in the order of the structure's list, and are given only where an element's atoms differ by 0.05 e or more.", "A Bader charge is not an oxidation state: in a salt it's usually smaller, and in an alloy it also counts how the atoms share the space.", "Our own script averages the atoms' charges, and gives any maximum of the density on a bond between two like atoms of a non-metal or metalloid to those atoms.", "Electrons between the atoms, as in an electride, count as an atom's unless the density has a maximum there."], "structure": {"cell": {"a": 2.787, "c": 11.246}, "sites": [["Ni", "1a", 0, 0, 0], ["Al", "1d", 0.5, 0.5, 0.5], ["Al", "2g", 0, 0, 0.3175], ["Al", "2h", 0.5, 0.5, 0.1343]], "relaxed_in": "r²SCAN", "starting_structure": "a calculated one from the Alexandria database"}, "values": {"mean_charges_e": {"Ni": -2.1, "Al": 0.42}, "charges_of_unlike_sites_e": {"Al1": 0.01, "Al2": -0.04, "Al3": 1.08}, "mean_basin_volumes_Å3": {"Ni": 19.0, "Al": 13.7}}, "ground_state": {"method": "r²SCAN", "program": "our DFT code", "energy_above_hull_meV_per_atom": 65, "magnetic_order": "none"}, "notes_on_the_results": {"notes": ["The remaining notes are on the crystal's structure and ground state.", "Another structure of this formula, one built by analogy with a form of NiGa₅, in space group I4/mcm, lies 39 meV per atom below the crystal."]}, "run_times": {"this_property": ["Our DFT code, r²SCAN single point with Bader charges (6 atoms, 972 k-points): 19 s on 4 vCPUs (Intel Xeon)."]}}